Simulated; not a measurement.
{"formula": "K2TeSe4", "space_group": "C2/m", "property": "effective masses", "method": {"name": "r²SCAN+rVV10 without spin–orbit coupling or phonons, as the bare bands' conductivity masses, averaged over each edge's carriers at 300 K", "program": "The DFT code and BoltzTraP2 26.3.1", "known_error": "In our tests against HSE06 with spin–orbit coupling, r²SCAN's mean masses were 8% off for the electrons of 12 semiconductors and 13% off for the holes of nine, which were mostly too light."}, "notes": ["A carrier's mass is the harmonic mean over directions.", "The distance to the next band is the least at one k-point, among the states within 0.1 eV of the edge.", "Spin–orbit coupling on its heavy atoms can change the masses markedly.", "Coordinates of k are in the reciprocal axes of the conventional cell.", "The remaining notes are on the crystal's structure and ground state.", "Without spin–orbit coupling, a narrow gap in r²SCAN+rVV10 of a compound of Sb, Te, Hg or Tl can be too wide as well as too narrow."], "values": {"electron_mass_mₑ": 0.4, "electron_masses_by_direction_mₑ": {"at 22° from [101]": 0.15, "at 18° from [10−1]": 2.0, "along b": 2.6}, "electron_density_of_states_mass_mₑ": 1.3, "effective_density_of_conduction_states_at_300_K_per_cm3": 3.6e+19, "conduction_bottom_at": "near k = (1, 0.36, −0.5)", "distance_to_the_next_conduction_band_eV": 0.63, "hole_mass_mₑ": 0.55, "hole_masses_by_direction_mₑ": {"along b": 0.32, "at 8° from the normal to the ab plane": 0.61, "at 8° from a": 1.4}, "hole_density_of_states_mass_mₑ": 0.68, "effective_density_of_valence_states_at_300_K_per_cm3": 1.4e+19, "valence_top_at": "Γ", "distance_to_the_next_valence_band_eV": 0.66}, "structure": {"cell": {"a": 10.521, "b": 8.358, "c": 5.242, "beta": 115.99}, "sites": [["K", "4i", 0.3216, 0, 0.6664], ["Te", "2a", 0, 0, 0], ["Se", "8j", 0.0884, 0.2444, 0.74]], "relaxed_in": "r²SCAN+rVV10", "starting_structure": "a calculated one from the Open Quantum Materials Database"}, "ground_state": {"method": "r²SCAN+rVV10", "program": "dft", "energy_above_hull_meV_per_atom": 0, "magnetic_order": "none"}, "run_times": {"this_property": ["r²SCAN+rVV10 single point with band energies, 5 runs (7 atoms, 120 k-points): from 10 s (bands at 296 k-points) to 19 s (bands at 320 k-points) on 16 vCPUs, summing to 81 s.", "r²SCAN+rVV10 single point with band energies (7 atoms, 120 k-points, bands at 1 k-point): 7 s on 4 vCPUs (AMD EPYC).", "BoltzTraP2, band interpolation and Boltzmann transport (7 atoms, 3 bands, 594 irreducible k-points): 7 s on 4 vCPUs (AMD EPYC).", "Together these used 23 vCPU-minutes."]}}